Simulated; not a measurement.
{"formula": "GaAs", "space_group": "F-43m", "property": "the optical frequencies, with the atoms that move in each", "method": {"name": "lattice dynamics at Γ, starting from the crystal as relaxed in SCAN", "program": "VASP 6.6.1", "run_in": "SCAN", "as_run": ["VASP calculated the vibrations at Γ from displacements in SCAN, for the relaxed crystal."], "in_general": "The harmonic frequencies at the zone centre of the primitive cell are calculated in the ground state's own method and magnetic order, for a metal or an insulator. They leave out the longitudinal shift, anharmonicity and the rest of the zone, so they can't show that a crystal is stable. Against 15 or more crystals' measurements, r²SCAN's and HSE06's highest frequency was typically 2 or 3% off, more if soft. Our DFT code gives the force constants, or VASP the forces on displaced atoms, from which our own scripts take them. The scripts impose the crystal's symmetry and the acoustic sum rule, and find the modes."}, "notes": ["VASP calculated the vibrations at Γ from displacements in SCAN, for the relaxed crystal."], "structure": {"cell": {"a": 5.661}, "sites": [["Ga", "4a", 0, 0, 0], ["As", "4c", 0.25, 0.25, 0.25]], "relaxed_in": "SCAN", "starting_structure": "a measured one from the Crystallography Open Database"}, "values": {"lowest_optical_vibration_at_Γ_in_cm⁻¹": 267, "highest_vibration_at_Γ_without_the_longitudinal_shift_in_cm⁻¹": 267}, "notes_on_the_results": {"notes": ["Optical vibrations at Γ in cm⁻¹: 267 (×3). Its kinetic energy is 52% Ga and 48% As. In a polar crystal these are the transverse frequencies.", "Each element's frequency in cm⁻¹, if one of its atoms moved in every primitive cell, all in step, with the other atoms held, as a root mean square over sites and directions: Ga 192 and As 185. The root mean square of all the frequencies at Γ, with the three acoustic ones as zero, is 189 cm⁻¹."]}, "run_times": {"this_calculation": ["VASP, SCAN forces in one displaced cell for Γ phonons, 4 runs (2 atoms, 9×9×9 k-mesh): 50 s to 2.2 min each on 16 vCPUs, summing to 4.9 min."]}}